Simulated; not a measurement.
{"subject": "Diffusion of S along the coincidence interface of Cu(111) with Ti-terminated TiN(111)", "series": ["Solutes and the host's own atoms diffusing along the coincidence interface of Cu(111) with Ti-terminated TiN(111), in which the moving element changes", "Diffusion of S along interfaces of Cu (fcc), in which the liner or cap changes"], "method": "Plane-wave PAW r²SCAN, at a cutoff of 510 eV, with no spin–orbit coupling, zero-point energy, tunnelling or entropy. The periodic cell has 147 sites and one defect, 8.8 Å from its images. Its size is fixed, as are the atoms at its second interface, 14.7 Å away through the Cu and 9.6 Å on the other side. The perfect crystal's cell has 108 sites, and meshes that are about as dense. A learned potential proposed the defect's forms and the hops between them, some of several atoms at once, from 4.5 Å into the Cu, where heights are negative, to 1.0 Å beyond the interface. The guest wasn't tried on the sites of the TiN or inside that, where it may lie lower. An optimiser of ours then relaxed on r²SCAN's forces the forms that might be lowest, and the forms and saddles of the lowest routes, aiming at 0.03 eV/Å, on 6 k-points and with a Gaussian smearing of 0.25 eV. Those runs had no spin. It passed by those of the host's hops that the potential, corrected by the case's DFT results, put about 0.3 eV or more under their route's top. Hops in which atoms pass from site to site in a ring round the cell were left out. Each relaxed hop was traced from end to end, in steps that move no atom by more than about 1 Å, so a short one may have no points but its ends and its top. No frequencies were calculated. Each energy is a single point on 35 k-points, with a search for lower electronic states, extrapolated from a smearing of 0.15 eV. There the program solves a few k-points and interpolates to the rest, and the search's trials take a coarser mesh. The other methods are such single points on r²SCAN's deciding structures, on 35 k-points, scaled to their own volume of Cu: PBEsol (480 eV, lengths × 0.9964) and RPBE (480 eV, lengths × 1.0269). Lengths, charges and moments are r²SCAN's. A route is a chain of hops that carries S on without end, at least partly along the named direction, and its migration barrier is its highest point over that defect's lowest form. A guest and its vacancy or extra atom travel together, within about half the cell's width, so routes on which they part are left out. Each activation energy counts from the lowest state in its own cell, so where the interface binds the mover it can have a higher one than the crystal and still carry more. An activation energy adds the cost of forming that defect from the lowest state of S in the same cell, with the host's atoms taken from or given to the perfect crystal.", "known_errors": "In random cases without a gap, a second search, twice as hard and on another potential, changed the easiest direction's value by 0.03 eV on average (2% of the mean value), and by over 0.1 eV in 4 of 32, and the other direction's by 0.02 eV on average (1% of the mean value), and by over 0.1 eV in 3 of 32. In tests, mostly of metals' grain boundaries, a new search in a cell of about twice the area changed the easiest direction's value by 0.15 eV on average (8% of the mean value), and by over 0.1 eV in 7 of 12, and the other direction's by 0.13 eV on average (6% of the mean value), and by over 0.1 eV in 3 of 11. One ordered boundary or interface at 0 K isn't a real one, which is more disordered and has many routes.", "lab_check": "This sort missed its lab check, of activation energies along wires' interfaces. Differences between liners or caps were off by 0.39 eV, or 128% of their measured size. Real liners and caps are often amorphous, and ours are crystals.", "clean_interface": {"method": "r²SCAN", "surface_cells_of_wire_and_partner": [4, 3], "angle_between_their_shortest_lattice_vectors_deg": 30.0, "wire_strain_percent": 0, "partner_principal_strains_percent": [-2.4, -2.4], "wire_thickness_A": 14.7, "partner_thickness_A": 9.6, "wire_atoms_in_a_full_layer": 12, "wire_atoms_added_at_the_interface": 0, "wires_outer_layers": [{"atoms": 12, "spacing_from_the_partners_first_layer_A": 2.27}], "pairs_across_the_interface": {"Cu-N": {"shortest_A": 3.52}, "Cu-Ti": {"shortest_A": 2.5, "within_3.5_A": {"pairs_per_nm2": 54.2, "mean_A": 2.87}}}, "work_of_separation_J_m2": 3.65, "work_of_parting_one_layer_within_the_wire_J_m2": 3.0, "found_by": "learned potentials' searches over translations and the number of the wire's atoms, with the lowest forms relaxed in r²SCAN. The orientation and termination were chosen, and the interface was kept sharp."}, "doubts": ["Some of these results are doubtful; see the notes after them."], "in_the_perfect_crystal": [{"defect": "S on a site", "searched": {"PET-MAD": {"starts": 5, "forms": 1}, "r²SCAN": {"forms": 1}}, "forms": [{"form": "A", "S": {"neighbours_A": {"Cu": [2.55, 2.55, 2.55, 2.56, 2.56, 2.56, 2.56, 2.56, 2.57, 2.57, 2.57, 2.57]}, "next_atom_beyond_those_A": 3.59, "Voronoi_volume_A3": 11.9, "from_the_nearest_Cu_site_A": 0.01, "Bader_charge_e": -0.75}, "over_the_lowest_form_eV": {"r²SCAN": 0.0}}], "lowest_form_over_the_lowest_state_of_S_here_eV": {"r²SCAN": 0.0, "PBEsol": 0.0, "RPBE": 0.0}}, {"defect": "S in place of Cu, with one Cu vacancy", "searched": {"PET-MAD": {"starts": 20, "forms": 5, "paths": 9}, "r²SCAN": {"forms": 1, "paths": 2}}, "forms": [{"form": "A", "S": {"neighbours_A": {"Cu": [2.4, 2.4, 2.41, 2.41, 2.55, 2.58, 2.7, 2.71, 2.72, 2.72, 2.81]}, "next_atom_beyond_those_A": 3.39, "Voronoi_volume_A3": 13.1, "from_the_nearest_Cu_site_A": 0.29, "Bader_charge_e": -0.74}, "emptiest_Cu_site_before_it_was_emptied": {"neighbours_A": {"Cu": [2.53, 2.53, 2.53, 2.53, 2.53, 2.53, 2.53, 2.53, 2.53, 2.53, 2.53, 2.53]}, "next_atom_beyond_those_A": 3.58, "Voronoi_volume_A3": 11.4}, "nearest_atom_to_that_site_now_A": 2.24, "S_to_that_A": 2.24, "over_the_lowest_form_eV": {"r²SCAN": 0.0}}], "lowest_form_over_the_lowest_state_of_S_here_eV": {"r²SCAN": 0.73, "PBEsol": 0.87, "RPBE": 0.64}, "main_hops": [{"hop": 1, "between_forms": ["A", "A"], "atoms_that_move_A": [["S", 1.96]], "S_at_the_top": {"neighbours_A": {"Cu": [2.25, 2.26, 2.29, 2.29]}, "next_atom_beyond_those_A": 2.73, "Voronoi_volume_A3": 14.4, "Bader_charge_e": -0.71}, "top_over_its_two_ends_eV": {"r²SCAN": [0.2, 0.2]}, "top_over_the_lowest_form_eV": {"r²SCAN": 0.2}}, {"hop": 2, "between_forms": ["A", "A"], "atoms_that_move_A": [["Cu", 2.5]], "Cu_at_the_top": {"neighbours_A": {"S": [2.25], "Cu": [2.34, 2.36, 2.36, 2.74, 2.75, 2.75, 2.76]}, "next_atom_beyond_those_A": 3.29, "Voronoi_volume_A3": 14.5, "Bader_charge_e": 0.2}, "top_over_its_two_ends_eV": {"r²SCAN": [0.74, 0.74]}, "top_over_the_lowest_form_eV": {"r²SCAN": 0.74}}], "lowest_route_in_any_direction": {"hops_in_a_repeat": 4, "repeat_A": 2.53, "highest_hop": 2, "migration_barrier_eV": {"r²SCAN": 0.74, "PBEsol": 0.74, "RPBE": 0.64}}}, {"defect": "S as an interstitial, or on a site beside an interstitial Cu atom", "not_calculated": "The learned potential put this defect's forms, and any routes that it found, over 1 eV above another's."}], "at_the_interface": [{"defect": "S on a site", "searched": {"PET-MAD": {"starts": 20, "forms": 4}, "r²SCAN": {"forms": 2}}, "forms": [{"form": "A", "S": {"height_A": -0.71, "neighbours_A": {"Cu": [2.17, 2.44, 2.44, 2.68], "Ti": [2.32, 2.58, 2.62]}, "next_atom_beyond_those_A": 2.91, "Voronoi_volume_A3": 13.0, "from_the_nearest_Cu_site_A": 0.63}, "over_the_lowest_form_eV": {"r²SCAN": 0.0}}, {"form": "B", "S": {"height_A": -0.69, "neighbours_A": {"Cu": [2.4, 2.4, 2.41, 2.75, 2.76, 2.76, 2.99, 3.0, 3.0], "Ti": [2.47, 2.48, 2.48]}, "next_atom_beyond_those_A": 3.43, "Voronoi_volume_A3": 12.5, "from_the_nearest_Cu_site_A": 0.37, "Bader_charge_e": -1.15}, "over_the_lowest_form_eV": {"r²SCAN": 0.06}}], "lowest_form_over_the_lowest_state_of_S_here_eV": {"r²SCAN": 0.0, "PBEsol": 0.0, "RPBE": 0.0}}, {"defect": "S in place of Cu, with one Cu vacancy", "searched": {"PET-MAD": {"starts": 96, "forms": 70, "paths": 235}, "r²SCAN": {"forms": 10, "paths": 13, "further_tops_looked_at": 16}}, "forms": [{"form": "A", "S": {"height_A": -0.68, "neighbours_A": {"Cu": [2.27, 2.43, 2.45], "Ti": [2.38, 2.42, 2.58]}, "next_atom_beyond_those_A": 3.02, "Voronoi_volume_A3": 14.9, "from_the_nearest_Cu_site_A": 1.45, "Bader_charge_e": -1.13}, "emptiest_Cu_site_before_it_was_emptied": {"height_A": -1.16, "neighbours_A": {"Cu": [2.4, 2.49, 2.53, 2.53, 2.54, 2.54, 2.54, 2.59, 2.66], "Ti": [2.5]}, "next_atom_beyond_those_A": 3.12, "Voronoi_volume_A3": 12.5}, "nearest_atom_to_that_site_now_A": 1.47, "S_to_that_A": 1.47, "over_the_lowest_form_eV": {"r²SCAN": 0.0}}, {"form": "B", "S": {"height_A": -0.69, "neighbours_A": {"Cu": [2.25, 2.43, 2.64], "Ti": [2.38, 2.42, 2.62]}, "next_atom_beyond_those_A": 3.05, "Voronoi_volume_A3": 15.1, "from_the_nearest_Cu_site_A": 1.43, "Bader_charge_e": -1.11}, "emptiest_Cu_site_before_it_was_emptied": {"height_A": -1.16, "neighbours_A": {"Cu": [2.4, 2.49, 2.53, 2.53, 2.54, 2.54, 2.54, 2.59, 2.66], "Ti": [2.5]}, "next_atom_beyond_those_A": 3.12, "Voronoi_volume_A3": 12.5}, "nearest_atom_to_that_site_now_A": 1.45, "S_to_that_A": 1.45, "over_the_lowest_form_eV": {"r²SCAN": 0.06}}, {"form": "C", "S": {"height_A": -0.7, "neighbours_A": {"Cu": [2.16, 2.33, 2.43, 2.75, 2.78], "Ti": [2.29, 2.59, 2.67]}, "next_atom_beyond_those_A": 2.91, "Voronoi_volume_A3": 13.0, "from_the_nearest_Cu_site_A": 1.18, "Bader_charge_e": -1.08}, "emptiest_Cu_site_before_it_was_emptied": {"height_A": -1.16, "neighbours_A": {"Cu": [2.4, 2.49, 2.53, 2.53, 2.54, 2.54, 2.54, 2.59, 2.66], "Ti": [2.5]}, "next_atom_beyond_those_A": 3.12, "Voronoi_volume_A3": 12.5}, "nearest_atom_to_that_site_now_A": 1.94, "S_to_that_A": 4.07, "over_the_lowest_form_eV": {"r²SCAN": 0.58}}, {"form": "D", "S": {"height_A": -0.7, "neighbours_A": {"Cu": [2.25, 2.31, 2.61, 2.66], "Ti": [2.38, 2.53, 2.54]}, "next_atom_beyond_those_A": 2.9, "Voronoi_volume_A3": 13.3, "from_the_nearest_Cu_site_A": 0.75, "Bader_charge_e": -1.06}, "emptiest_Cu_site_before_it_was_emptied": {"height_A": -1.16, "neighbours_A": {"Cu": [2.4, 2.49, 2.53, 2.53, 2.54, 2.54, 2.54, 2.59, 2.66], "Ti": [2.5]}, "next_atom_beyond_those_A": 3.12, "Voronoi_volume_A3": 12.5}, "nearest_atom_to_that_site_now_A": 1.74, "S_to_that_A": 3.67, "over_the_lowest_form_eV": {"r²SCAN": 0.63}}], "main_hops": [{"hop": 1, "between_forms": ["D", "one that isn't listed"], "atoms_that_move_A": [["Cu", 1.52]], "Cu_at_the_top": {"height_A": -1.01, "neighbours_A": {"Cu": [2.36, 2.39, 2.41, 2.74, 2.83, 2.92], "S": [2.41], "Ti": [2.62, 2.68, 3.0]}, "next_atom_beyond_those_A": 3.32, "Voronoi_volume_A3": 14.2, "Bader_charge_e": -0.26}, "top_over_the_lowest_form_eV": {"r²SCAN": 0.67}}, {"hop": 2, "between_forms": ["one that isn't listed", "one that isn't listed"], "atoms_that_move_A": [["Cu", 1.9], ["S", 1.62], ["Cu", 1.55], ["Cu", 1.28], ["Cu", 0.94], ["Cu", 0.91]], "S_at_the_top": {"height_A": -0.72, "neighbours_A": {"Cu": [2.31, 2.38, 2.4, 2.72, 2.88], "Ti": [2.43, 2.45, 2.64]}, "next_atom_beyond_those_A": 2.94, "Voronoi_volume_A3": 13.1, "Bader_charge_e": -1.14}, "top_over_the_lowest_form_eV": {"r²SCAN": 0.69}}, {"hop": 3, "between_forms": ["D", "B"], "atoms_that_move_A": [["Cu", 2.11], ["S", 1.41], ["Cu", 0.83]], "S_at_the_top": {"height_A": -0.74, "neighbours_A": {"Cu": [2.25, 2.31, 2.54, 2.64, 2.65], "Ti": [2.36, 2.44]}, "next_atom_beyond_those_A": 2.98, "Voronoi_volume_A3": 13.2, "Bader_charge_e": -1.05}, "top_over_its_two_ends_eV": {"r²SCAN": [0.1, 0.68]}, "top_over_the_lowest_form_eV": {"r²SCAN": 0.73}}, {"hop": 4, "between_forms": ["C", "B"], "atoms_that_move_A": [["Cu", 2.24], ["Cu", 2.08]], "Cu_at_the_top": {"height_A": -1.04, "neighbours_A": {"Cu": [2.34, 2.34, 2.4, 2.45, 2.78, 2.83, 2.84], "Ti": [2.67, 2.73, 2.81]}, "next_atom_beyond_those_A": 3.04, "Voronoi_volume_A3": 13.6, "Bader_charge_e": -0.37}, "top_over_its_two_ends_eV": {"r²SCAN": [0.19, 0.71]}, "top_over_the_lowest_form_eV": {"r²SCAN": 0.77}}], "lowest_route_along_[-101]": {"hops_in_a_repeat": 11, "repeat_A": {"[-101]": 2.53, "[1-21]": 4.38}, "highest_hop": 4, "migration_barrier_eV": {"r²SCAN": 0.77, "PBEsol": 0.75, "RPBE": 0.66}}, "lowest_route_along_[1-21]": {"hops_in_a_repeat": 11, "repeat_A": {"[-101]": 2.53, "[1-21]": 4.38}, "highest_hop": 4, "migration_barrier_eV": {"r²SCAN": 0.77, "PBEsol": 0.75, "RPBE": 0.66}}}, {"defect": "S as an interstitial, or on a site beside an interstitial Cu atom", "searched": {"PET-MAD": {"starts": 114, "forms": 19, "paths": 71}, "r²SCAN": {"forms": 7, "paths": 5, "further_tops_looked_at": 2}}, "forms": [{"form": "A", "S": {"height_A": -0.61, "neighbours_A": {"Cu": [2.19, 2.19, 2.2, 2.51, 2.74, 2.74, 2.77], "Ti": [2.45, 2.47, 2.47]}, "next_atom_beyond_those_A": 3.37, "Voronoi_volume_A3": 11.0, "from_the_nearest_Cu_site_A": 1.54, "Bader_charge_e": -1.11}, "over_the_lowest_form_eV": {"r²SCAN": 0.0}}, {"form": "B", "S": {"height_A": -0.71, "neighbours_A": {"Cu": [2.28, 2.31, 2.41, 2.44, 2.51, 2.51], "Ti": [2.42, 2.48, 2.66]}, "next_atom_beyond_those_A": 2.99, "Voronoi_volume_A3": 11.5, "from_the_nearest_Cu_site_A": 0.8, "Bader_charge_e": -1.06}, "Cu_atom_farthest_off_a_site": {"height_A": -1.04, "neighbours_A": {"Cu": [2.27, 2.29, 2.3, 2.53, 2.58, 2.59, 2.65, 2.69, 2.69], "Ti": [2.74, 2.76, 2.78]}, "next_atom_beyond_those_A": 3.64, "Voronoi_volume_A3": 11.7, "from_the_nearest_Cu_site_A": 1.45}, "S_to_that_A": 4.52, "host_atoms_well_off_their_sites": 4, "over_the_lowest_form_eV": {"r²SCAN": 0.29}}], "main_hops": [{"hop": 1, "between_forms": ["A", "B"], "atoms_that_move_A": [["Cu", 2.3], ["S", 1.85], ["Cu", 1.0], ["Cu", 0.96], ["Cu", 0.91], ["Cu", 0.91], ["Cu", 0.85]], "S_at_the_top": {"height_A": -0.44, "neighbours_A": {"Cu": [2.07, 2.09, 2.27, 2.54], "Ti": [2.32, 2.35, 2.39]}, "next_atom_beyond_those_A": 2.82, "Voronoi_volume_A3": 10.7, "Bader_charge_e": -1.15}, "top_over_its_two_ends_eV": {"r²SCAN": [0.83, 0.55]}, "top_over_the_lowest_form_eV": {"r²SCAN": 0.83}}], "lowest_route_along_[-101]": {"highest_hop": 1, "migration_barrier_eV": {"r²SCAN": 0.83, "PBEsol": 0.82, "RPBE": 0.62}}, "lowest_route_along_[1-21]": {"highest_hop": 1, "migration_barrier_eV": {"r²SCAN": 0.83, "PBEsol": 0.82, "RPBE": 0.62}}}], "result": {"in the perfect crystal": {"carried_in_r²SCAN_by": "S in place of Cu, with one Cu vacancy", "activation_energy_eV": {"r²SCAN": 1.47, "PBEsol": 1.61, "RPBE": 1.28}}, "along [-101]": {"carried_in_r²SCAN_by": "S in place of Cu, with one Cu vacancy", "activation_energy_eV": {"r²SCAN": 0.98, "PBEsol": 1.14, "RPBE": 0.91}}, "along [1-21]": {"carried_in_r²SCAN_by": "S in place of Cu, with one Cu vacancy", "activation_energy_eV": {"r²SCAN": 0.98, "PBEsol": 1.14, "RPBE": 0.91}}, "segregation_energy_eV_negative_if_bound": {"r²SCAN": -1.16, "PBEsol": -1.09, "RPBE": -1.14}, "easiest_top_over_the_lowest_state_in_the_perfect_crystal_eV": {"r²SCAN": -0.18, "PBEsol": 0.06, "RPBE": -0.23}, "easiest_direction_less_the_perfect_crystal_eV": {"r²SCAN": -0.49, "PBEsol": -0.47, "RPBE": -0.37}, "agreement": "The methods agree on the sign. In r²SCAN, PBEsol and RPBE the activation energy is lower along the interface. They span 0.12 eV, or 24% of the largest.", "with_the_segregation_energy_counted": {"about": "That difference plus the segregation energy is the change in the activation energy of the flux of S, while it's dilute and in equilibrium with the perfect crystal. A strongly bound one soon fills its sites, and then gains less.", "easiest_direction_less_the_perfect_crystal_eV": {"r²SCAN": -1.65, "PBEsol": -1.56, "RPBE": -1.52}, "agreement": "The methods agree on the sign. In r²SCAN, PBEsol and RPBE that flux has a lower activation energy along the interface. They span 0.13 eV, or 8% of the largest."}, "log10_rates": {"about": "The common logarithm of (kT/h) exp(−E/kT), per second, with that activation energy as E. The prefactor is assumed, and entropies and correlation are left out, so it may be off by a few powers of ten.", "at_100_C": {"easiest direction": {"r²SCAN": -0.3, "PBEsol": -2.5, "RPBE": 0.6, "spread": 3.1}, "perfect crystal": {"r²SCAN": -7.0, "PBEsol": -8.9, "RPBE": -4.4, "spread": 4.5}}, "at_400_C": {"easiest direction": {"r²SCAN": 5.8, "PBEsol": 4.6, "RPBE": 6.3, "spread": 1.7}, "perfect crystal": {"r²SCAN": 2.1, "PBEsol": 1.1, "RPBE": 3.6, "spread": 2.5}}}}, "structures": {"of": "S in place of Cu, with one Cu vacancy, at the interface, relaxed in r²SCAN", "cell_A": [[7.5849, 4.3791, 0.0], [-7.5849, 4.3791, 0.0], [0.0, 0.0, 24.2582]], "interface_at_z_A": 12.13, "symbols": "N N N Ti Ti Ti N N N Ti Ti Ti N N N Ti Ti Ti Cu Cu Cu Cu Cu Cu Cu Cu Cu Cu Cu Cu Ti Ti Ti N N N Ti Ti Ti N N N Ti Ti Ti Ti Ti Ti N N N Ti Ti Ti N N N Ti Ti Ti Ti Ti Ti N N N Ti Ti Ti N N N Ti Ti Ti Cu Cu Cu Cu Cu Cu Cu Cu Cu Cu Cu Cu Cu Cu Cu Cu Cu Cu Cu Cu Cu Cu Cu Cu Cu Cu Cu Cu Cu Cu Cu Cu Cu Cu Cu Cu Cu Cu Cu Cu Cu Cu Cu Cu Cu Cu Cu Cu Cu Cu Cu Cu Cu Cu Cu Cu Cu Cu Cu Cu Cu Cu Cu Cu Cu Cu Cu Cu Cu Cu S", "lowest_form_A": [[-1.7, 2.94, 19.38], [0.83, 1.48, 19.42], [3.36, 0.02, 19.42], [2.54, 1.51, 20.56], [-2.52, 4.37, 20.56], [-0.04, 2.94, 20.56], [-4.22, 7.32, 19.38], [-1.7, 5.86, 19.42], [0.83, 4.4, 19.42], [0.01, 5.89, 20.56], [-5.05, 8.75, 20.56], [-2.57, 7.32, 20.56], [0.83, 7.32, 19.38], [3.36, 5.86, 19.42], [5.89, 4.4, 19.42], [5.06, 5.89, 20.56], [0.01, 8.75, 20.56], [2.49, 7.32, 20.56], [0.97, 2.94, 22.84], [2.03, 0.63, 22.84], [4.56, 0.86, 22.84], [-1.7, 2.94, 22.77], [-1.56, 7.32, 22.84], [-0.5, 5.01, 22.84], [2.03, 5.24, 22.84], [-4.22, 7.32, 22.77], [3.5, 7.32, 22.84], [4.56, 5.01, 22.84], [7.08, 5.24, 22.84], [0.83, 7.32, 22.77], [2.5, 1.52, 13.28], [-2.54, 4.36, 13.25], [-0.01, 2.97, 13.26], [-0.85, 1.49, 14.4], [1.65, 0.04, 14.4], [1.66, 2.96, 14.42], [3.35, 0.03, 15.64], [-1.7, 2.95, 15.65], [0.82, 1.49, 15.64], [-0.01, 0.03, 16.91], [-0.01, 2.94, 16.91], [2.51, 1.49, 16.91], [1.67, 2.94, 18.18], [-0.85, 1.48, 18.18], [1.68, 0.03, 18.18], [-0.02, 5.9, 13.24], [-5.04, 8.79, 13.28], [-2.57, 7.33, 13.24], [-3.38, 5.86, 14.4], [-0.87, 4.43, 14.42], [-0.88, 7.33, 14.4], [0.83, 4.41, 15.64], [-4.23, 7.33, 15.65], [-1.71, 5.87, 15.63], [-2.54, 4.41, 16.91], [-2.54, 7.32, 16.91], [-0.02, 5.87, 16.91], [-0.86, 7.32, 18.18], [-3.38, 5.86, 18.18], [-0.85, 4.41, 18.18], [5.02, 5.9, 13.29], [-0.02, 8.78, 13.16], [2.5, 7.32, 13.28], [1.66, 5.87, 14.42], [4.21, 4.41, 14.43], [4.19, 7.33, 14.44], [5.89, 4.41, 15.62], [0.82, 7.33, 15.63], [3.35, 5.87, 15.66], [2.51, 4.4, 16.92], [2.51, 7.33, 16.91], [5.05, 5.86, 16.91], [4.2, 7.32, 18.18], [1.68, 5.86, 18.18], [4.21, 4.4, 18.18], [2.16, 2.15, 0.65], [3.4, -0.02, 0.66], [0.84, -0.03, 0.66], [-0.38, 2.2, 0.66], [3.44, 1.41, 2.73], [2.16, 3.59, 2.73], [-0.36, 3.6, 2.73], [0.91, 1.41, 2.73], [-0.32, 0.65, 4.81], [-1.58, 2.84, 4.8], [0.94, 2.83, 4.8], [2.2, 0.65, 4.81], [0.98, -0.1, 6.9], [-0.29, 2.06, 6.89], [2.22, 2.08, 6.89], [3.52, -0.12, 6.86], [-0.26, 3.5, 8.87], [1.0, 1.33, 9.04], [3.52, 1.32, 8.9], [2.26, 3.54, 8.92], [2.51, 0.32, 11.02], [-1.44, 2.7, 11.03], [-0.37, 6.53, 0.65], [0.87, 4.36, 0.66], [-1.68, 4.35, 0.66], [-2.91, 6.58, 0.66], [0.91, 5.79, 2.73], [-0.36, 7.98, 2.73], [-2.89, 7.98, 2.74], [-1.62, 5.79, 2.71], [-2.85, 5.03, 4.78], [-4.12, 7.21, 4.8], [-1.59, 7.22, 4.79], [-0.32, 5.03, 4.78], [-1.56, 4.27, 6.83], [-2.82, 6.45, 6.85], [-0.28, 6.47, 6.83], [0.97, 4.27, 6.84], [-2.78, 7.84, 8.95], [-1.48, 5.71, 8.88], [1.0, 5.7, 8.9], [-0.24, 7.9, 8.93], [-1.34, 7.14, 11.01], [-0.2, 4.82, 10.98], [-2.69, 5.12, 10.91], [-4.14, 7.14, 11.05], [4.69, 6.53, 0.65], [5.93, 4.36, 0.66], [3.37, 4.35, 0.66], [2.15, 6.58, 0.66], [5.97, 5.79, 2.73], [4.7, 7.97, 2.72], [2.17, 7.99, 2.73], [3.44, 5.79, 2.72], [2.21, 5.03, 4.78], [0.95, 7.23, 4.8], [3.47, 7.22, 4.78], [4.74, 5.03, 4.8], [3.51, 4.26, 6.85], [2.25, 6.45, 6.85], [4.77, 6.46, 6.86], [6.03, 4.26, 6.88], [2.3, 7.84, 8.92], [3.57, 5.68, 8.91], [6.04, 5.68, 8.94], [4.83, 7.9, 8.94], [3.76, 7.04, 11.05], [4.82, 4.78, 11.04], [2.28, 5.03, 10.92], [1.07, 7.08, 11.04], [0.68, 1.6, 11.45]], "top_of_the_easiest_route_A": [[-1.7, 2.94, 19.38], [0.83, 1.48, 19.42], [3.36, 0.02, 19.42], [2.54, 1.51, 20.56], [-2.52, 4.37, 20.56], [-0.04, 2.94, 20.56], [-4.22, 7.32, 19.38], [-1.7, 5.86, 19.42], [0.83, 4.4, 19.42], [0.01, 5.89, 20.56], [-5.05, 8.75, 20.56], [-2.57, 7.32, 20.56], [0.83, 7.32, 19.38], [3.36, 5.86, 19.42], [5.89, 4.4, 19.42], [5.06, 5.89, 20.56], [0.01, 8.75, 20.56], [2.49, 7.32, 20.56], [0.97, 2.94, 22.84], [2.03, 0.63, 22.84], [4.56, 0.86, 22.84], [-1.7, 2.94, 22.77], [-1.56, 7.32, 22.84], [-0.5, 5.01, 22.84], [2.03, 5.24, 22.84], [-4.22, 7.32, 22.77], [3.5, 7.32, 22.84], [4.56, 5.01, 22.84], [7.08, 5.24, 22.84], [0.83, 7.32, 22.77], [2.59, 1.45, 13.23], [-2.51, 4.38, 13.26], [-0.01, 2.9, 13.2], [-0.82, 1.44, 14.42], [1.71, 0.01, 14.43], [1.7, 2.91, 14.39], [3.39, 0.0, 15.65], [-1.67, 2.93, 15.64], [0.86, 1.46, 15.63], [0.01, 0.01, 16.91], [0.01, 2.93, 16.91], [2.54, 1.48, 16.91], [1.68, 2.93, 18.18], [-0.84, 1.47, 18.18], [1.68, 0.02, 18.18], [0.04, 5.83, 13.27], [-5.03, 8.79, 13.28], [-2.51, 7.32, 13.15], [-3.34, 5.85, 14.4], [-0.82, 4.37, 14.4], [-0.83, 7.3, 14.41], [0.85, 4.37, 15.64], [-4.19, 7.3, 15.62], [-1.67, 5.84, 15.62], [-2.52, 4.39, 16.91], [-2.52, 7.31, 16.9], [0.0, 5.85, 16.91], [-0.85, 7.31, 18.18], [-3.37, 5.85, 18.18], [-0.84, 4.4, 18.18], [5.09, 5.85, 13.28], [0.04, 8.75, 13.26], [2.55, 7.31, 13.31], [1.7, 5.84, 14.45], [4.25, 4.37, 14.41], [4.24, 7.3, 14.43], [5.91, 4.37, 15.63], [0.86, 7.3, 15.65], [3.39, 5.84, 15.65], [2.53, 4.38, 16.91], [2.54, 7.31, 16.92], [5.07, 5.85, 16.91], [4.21, 7.31, 18.19], [1.69, 5.85, 18.19], [4.21, 4.4, 18.18], [2.05, 2.23, 0.67], [3.3, 0.06, 0.67], [0.74, 0.06, 0.66], [-0.49, 2.28, 0.66], [3.24, 1.56, 2.74], [1.98, 3.74, 2.74], [-0.55, 3.75, 2.73], [0.71, 1.56, 2.73], [-0.61, 0.86, 4.8], [-1.87, 3.05, 4.78], [0.66, 3.05, 4.8], [1.92, 0.87, 4.82], [0.61, 0.17, 6.86], [-0.66, 2.34, 6.85], [1.86, 2.36, 6.93], [3.13, 0.17, 6.9], [-0.73, 3.79, 8.84], [0.51, 1.65, 8.96], [3.04, 1.63, 9.03], [1.82, 3.87, 9.0], [1.32, 0.68, 11.08], [-1.12, 0.86, 11.06], [-2.08, 3.02, 11.04], [-0.48, 6.61, 0.67], [0.77, 4.44, 0.67], [-1.79, 4.43, 0.66], [-3.02, 6.66, 0.66], [0.72, 5.94, 2.73], [-0.56, 8.12, 2.73], [-3.09, 8.13, 2.74], [-1.82, 5.93, 2.72], [-3.14, 5.25, 4.8], [-4.4, 7.44, 4.84], [-1.88, 7.43, 4.79], [-0.6, 5.24, 4.79], [-1.92, 4.57, 6.83], [-3.2, 6.74, 6.92], [-0.67, 6.75, 6.84], [0.62, 4.54, 6.87], [-3.22, 8.22, 9.04], [-1.94, 6.08, 8.94], [0.5, 6.05, 8.88], [-0.6, 7.34, 11.09], [-0.71, 8.28, 8.88], [-0.84, 5.01, 10.94], [-3.1, 5.6, 11.05], [-4.46, 7.47, 11.06], [4.58, 6.61, 0.67], [5.82, 4.44, 0.67], [3.27, 4.43, 0.66], [2.04, 6.66, 0.66], [5.77, 5.93, 2.74], [4.5, 8.12, 2.73], [1.97, 8.14, 2.73], [3.24, 5.94, 2.72], [1.93, 5.24, 4.81], [0.66, 7.44, 4.79], [3.18, 7.44, 4.79], [4.44, 5.24, 4.8], [3.14, 4.55, 6.92], [1.86, 6.75, 6.85], [4.4, 6.76, 6.84], [5.64, 4.54, 6.86], [1.79, 8.19, 8.98], [3.06, 6.1, 8.91], [5.56, 6.03, 8.91], [4.41, 8.28, 8.91], [3.97, 5.43, 11.05], [3.21, 7.98, 11.01], [1.59, 6.23, 11.06], [1.09, 4.01, 11.42]]}, "notes_on_the_results": {"doubts": ["For S in place of Cu, with one Cu vacancy, at the interface: in this narrow cell it can travel through its periodic image, by a closed row of displaced atoms or by leaving a part of itself behind, which is no lone defect's route. Such forms, and the hops whose proposed paths do so, were set aside. ", "For S in place of Cu, with one Cu vacancy, at the interface: at its highest point in either direction the two sides have sheared by 0.4 Å, which one defect couldn't do to a wide interface, so that barrier may depend on the cell's width.", "For S as an interstitial, or on a site beside an interstitial Cu atom, at the interface: at its highest point in either direction the two sides have sheared by 0.4 Å, which one defect couldn't do to a wide interface, so that barrier may depend on the cell's width.", "For S as an interstitial, or on a site beside an interstitial Cu atom, at the interface: its highest hop along [-101] moves 7 atoms at once, by 8.8 Å in all, in a cell only 8.8 Å wide, so its barrier may depend on that width.", "For S as an interstitial, or on a site beside an interstitial Cu atom, at the interface: its highest hop along [1-21] moves 7 atoms at once, by 8.8 Å in all, in a cell only 8.8 Å wide, so its barrier may depend on that width."]}, "run_times": ["search for forms and paths on the learned potential PET-MAD, 27 runs (107 to 148 atoms): 2 to 5,277 s each on 8 vCPUs (AMD EPYC, AMD EPYC 9755, Intel Xeon).", "search for forms and paths on the learned potential PET-MAD, 3 runs (146 to 148 atoms): 703 to 1,949 s each on 16 vCPUs (AMD EPYC, Intel Xeon).", "r²SCAN relaxations of forms, paths and saddles in the DFT code, 74 runs (107 to 148 atoms): 167 to 20,956 s each on 8 vCPUs (AMD EPYC, AMD EPYC 9755, Intel Xeon).", "r²SCAN single point, with a search for lower electronic states, in the DFT code, 18 runs (107 to 148 atoms): 39 to 68 s each on one H100.", "PBEsol stresses of the perfect crystal, for its lattice, in the DFT code (1 atoms): 4 s on 16 vCPUs (AMD EPYC).", "PBEsol single point, with a search for lower electronic states, in the DFT code, 12 runs (107 to 148 atoms): 26 to 35 s each on one H100.", "RPBE stresses of the perfect crystal, for its lattice, in the DFT code (1 atoms): 5 s on 16 vCPUs (AMD EPYC).", "RPBE single point, with a search for lower electronic states, in the DFT code, 12 runs (107 to 148 atoms): 26 to 62 s each on one H100.", "r²SCAN single point, with a search for lower electronic states, in the DFT code (147 atoms): 46 s on one H200.", "PBEsol single point, with a search for lower electronic states, in the DFT code (147 atoms): 26 s on one H200.", "RPBE single point, with a search for lower electronic states, in the DFT code (147 atoms): 28 s on one H200."]}